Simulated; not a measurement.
{"formula": "Cs3Ac3PuO8", "space_group": "R-3m", "property": "relaxed structure and formation energy", "method": {"name": "r²SCAN+U (U = 1 eV on Pu)", "program": "dft", "known_error": "On 18 oxides and halides of Np and Pu in our tests, each left out of the fit of its elements' energies, it missed measured formation enthalpies by 0.04 eV per atom on average, but, partly against estimated enthalpies, it put some halides 0.05 to 0.27 too low."}, "notes": ["A learned potential took the relaxation's first steps, and DFT finished it. No distortion of lower symmetry was looked for, except any that an order of spins or orbitals brings, so the crystal may be unstable against one.", "The values with spin–orbit coupling rest on a further run, with no atom moved and the spins started along c. All the others leave it out.", "The hull is built from a list of measured and predicted phases of these elements, in the same method. Most of those were relaxed by a learned potential and then loosely by DFT, which in a few left the potential's cell as it was.", "The energies of the metals with a U, and of O₂, F₂ and Cl₂, each have a shift that is fitted to measured formation enthalpies.", "The density takes Pu's mass number as 244.", "A label such as O1 counts that element's sites, in the structure's order.", "The formation energy is relative to bcc Cs, fcc Ac, Pu's fitted energy and O₂'s fitted energy.", "Our list of phases has no other structure of this formula, so none was compared.", "The moments on plutonium are the spins alone, without the orbital moment, which opposes the spin and is usually as large or larger. The real moments on plutonium, and their order, may be quite different, or they may vanish.", "Actinium and plutonium have no stable isotopes, so this crystal is radioactive.", "The formation energy isn't corrected for spin–orbit coupling.", "In our tests on NpO₂ and PuO₂, the gap in r²SCAN+U was 0.9 to 1.4 eV too narrow (against the measured gaps in McCleskey et al., J. Appl. Phys. 113, 013515, 2013).", "r²SCAN+U can choose the wrong magnetic order, or give one to a crystal that really has none."], "caution": "Some of these results are doubtful; see the notes after them.", "structure": {"cell": {"a": 7.625, "c": 20.914}, "sites": [["Cs", "9d", 0.5, 0, 0.5], ["Ac", "9e", 0.5, 0, 0], ["Pu", "3a", 0, 0, 0], ["O", "6c", 0, 0, 0.2758], ["O", "18h", 0.1514, 0.8486, 0.0527]], "relaxed_in": "r²SCAN+U (U = 1 eV on Pu)", "before_relaxation": {"source": "a calculated one from the Alexandria database", "space_group": "R-3m", "cell": {"a": 7.636, "c": 21.114}, "sites": [["Cs", "9d", 0.5, 0, 0.5], ["Ac", "9e", 0.5, 0, 0], ["Pu", "3a", 0, 0, 0], ["O", "6c", 0, 0, 0.2767], ["O", "18h", 0.1506, 0.8494, 0.0528]]}}, "values": {"formation_energy_eV_per_atom": -2.941, "energy_above_hull_meV_per_atom": 29, "band_gap_eV": 1.82, "gap_is_direct": false, "least_direct_gap_eV": 1.94, "density_g_per_cm3": 6.87, "volume_Å3_per_atom": 23.4, "magnetic_order": "ferromagnetic", "kind_of_order_is_decided_in_this_method": false, "net_moment_μB_per_formula_unit": 4.0, "band_gap_with_spin_orbit_eV": 1.76, "dimensions_of_bonding": 3, "is_polar": false, "nearest_neighbours_Å": {"Pu–O": 2.28, "Ac–O": 2.51, "Cs–O": 3.17}, "neighbours": {"Cs": "6 O (2 at 3.17 and 4 at 3.18 Å)", "Ac": "6 O (2 at 2.51 and 4 at 2.56 Å) [AcO₆ octahedron, angles 71 to 109°]", "Pu": "6 O at 2.28 Å [PuO₆ octahedron, angles 81 to 99°]", "O1": "3 Ac at 2.51 Å and 3 Cs at 3.17 Å", "O2": "1 Pu at 2.28 Å, 2 Ac at 2.56 Å and 2 Cs at 3.18 Å"}, "shortest_distances_of_other_pairs_Å": {"Cs–Cs": 3.81, "Ac–Ac": 3.81, "Ac–Pu": 3.81}, "lowest_mixture_of_other_formulas": [{"formula": "CsAcO2", "space_group": "P6_3/mmc", "share_of_atoms": 0.622, "formation_energy_eV_per_atom": -2.808, "structure_is_by_analogy": true}, {"formula": "Ac2Pu2O7", "space_group": "Fd-3m", "share_of_atoms": 0.244, "formation_energy_eV_per_atom": -3.653, "structure_is_from": "Alexandria"}, {"formula": "Cs2PuO3", "space_group": "Cmc2_1", "share_of_atoms": 0.133, "formation_energy_eV_per_atom": -2.47, "structure_is_by_analogy": true}], "energy_above_that_mixture_meV_per_atom": 29}, "notes_on_the_results": {"notes": ["Through its 6 O, Ac shares edges with 4 Ac and 2 Pu. Through its 6 O, Pu shares edges with 6 Ac. That count leaves out Cs.", "The magnetic order is undecided, since the lowest states are too close to rank with confidence. The spins lie 7.6 Å or more apart and hardly couple, so they would be paramagnetic at all but the lowest temperatures.", "The gap depends on the order: in r²SCAN+U and on the same k-points, another state, with opposed spins and no net moment, has a gap that is 0.05 eV wider.", "Occupations of the f shells' natural orbitals, out of 1 for each spin, with U = 1 eV on Pu: Pu, majority 0.99 × 4, 0.20, 0.11 × 2 and minority 0.14, 0.09 × 2, 0.05, 0.04 × 2, 0.00. These 5f orbitals are found without spin–orbit coupling, which would mix them, so the real states are combinations of them.", "The electrons with a U may settle in several states, and this is the lowest that a search found in this cell.", "The band gap is indirect, from Γ to the zone-boundary point k = (0.5, 0, 0.5). Both edges of the gap belong to the majority spin. The least direct gap within one spin lies at a point near k = (0.29, 0, 0). Here k is in the reciprocal axes of the conventional cell."]}, "run_times": {"relaxation_and_ground_state": ["The learned potential PET-OMat, first guess at the structure, which DFT may not use (15 atoms): 7 s on 4 vCPUs (AMD EPYC).", "r²SCAN+U single point, 8 runs (spin-polarised): from 36 s (15 atoms, 16 k-points, light settings) to 2.0 min (15 atoms, 3×3×3 k-mesh) on 4 vCPUs (Intel Xeon), summing to 9.2 min.", "r²SCAN+U single point, 5 runs (spin-polarised): from 30 s (30 atoms, 16 k-points, light settings) to 59 s (15 atoms, 128 k-points) on 16 vCPUs (Intel Xeon), summing to 3.5 min.", "r²SCAN+U search for the lowest filling of the orbitals, 2 runs (15 atoms, 2×2×2 k-mesh, spin-polarised, light settings): 38 to 80 s each on 4 vCPUs (Intel Xeon).", "r²SCAN+U relaxation (15 atoms, 3×3×3 k-mesh, spin-polarised, 6 steps): 68 s on 16 vCPUs (Intel Xeon).", "r²SCAN+U single point with band energies, 3 runs (15 atoms, 128 k-points, spin-polarised): from 44 s (bands at 15 k-points) to 64 s (bands at 27 k-points) on 16 vCPUs (Intel Xeon), summing to 2.7 min.", "r²SCAN+U single point with band energies (15 atoms, 25 k-points, bands at 14 k-points, spin-polarised): 80 s on 4 vCPUs (Intel Xeon).", "r²SCAN+U+SOC single point with band energies (15 atoms, 25 k-points, bands at 14 k-points): 2.7 min on 16 vCPUs (Intel Xeon).", "Together these used 3.5 vCPU-hours."]}}